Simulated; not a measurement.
{"formula": "Fe2Al", "space_group": "P-3m1", "property": "magnetic moments under pressure", "method": {"name": "r²SCAN, from cells of slightly less and more volume with the shape and atoms relaxed, at 0 K", "program": "dft", "known_error": "In our tests of r²SCAN on three strongly magnetic metals, the net moment's fall with pressure was within 12% of the measured one in two of them, but three times too small in YFe₂, and in 29 crystals whose d ln m/d ln V was 1 or more, another meta-GGA found no magnetic order in half, and typically differed by a factor of two in the rest."}, "notes": ["The remaining notes are on the crystal's structure and ground state.", "r²SCAN can give a metal moments that are too large, or that the real one lacks, and can choose the wrong order."], "values": {"log_moment_slope_with_log_volume": 0.66, "hydrostatic_bulk_modulus_GPa": 154}, "structure": {"cell": {"a": 4.086, "c": 2.556}, "sites": [["Fe", "2d", "1/3", "2/3", 0.3775], ["Al", "1a", 0, 0, 0]], "relaxed_in": "r²SCAN", "starting_structure": "a calculated one from the Alexandria database"}, "ground_state": {"method": "r²SCAN", "program": "dft", "energy_above_hull_meV_per_atom": 0, "magnetic_order": "ferromagnetic"}, "notes_on_the_results": {"notes": ["With 2% less and more volume (steps of 0.02 in ln V), and the shape and atoms relaxed, in the same magnetic order, the pressure changes by +3.22 and −2.94 GPa, which is a bulk modulus of 154 GPa. Each 1% of volume changes a by 0.34% and c by 0.31%.", "The integral of the spin density's size, which is 1.84 μB per atom, changes by −1.31% when squeezed and by +1.33% when stretched, so d ln m/d ln V is 0.66. The net moment changes by −0.055 and +0.056 μB per formula unit."]}, "run_times": {"this_property": ["r²SCAN relaxation in a fixed cell, 5 runs (3 atoms, 6,561 k-points, spin-polarised): from 9 s (1 step) to 13 s (2 steps) on 16 vCPUs (AMD EPYC), summing to 53 s."]}}